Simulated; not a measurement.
{"material": "BiSc₀.₅Lu₀.₅O₃/Sr₀.₅Pb₀.₅SnO₃ on BiSc₀.₅Lu₀.₅O₃(001)", "family": "junctions of perovskite oxides", "design": {"substrate": "BiSc0.5Lu0.5O3", "face": "001", "first": "BiSc0.5Lu0.5O3", "second": "Sr0.5Pb0.5SnO3"}, "junction": "BiSc₀.₅Lu₀.₅O₃/Sr₀.₅Pb₀.₅SnO₃ on BiSc₀.₅Lu₀.₅O₃(001)", "structure": "perovskite", "substrate": "BiSc₀.₅Lu₀.₅O₃", "face": "(001)", "method": {"program": "dft", "version": "0.2.0 for most permittivities and relaxations of superlattices", "settings": "PAW at 520 eV. Each layer is relaxed in r²SCAN as a strained bulk crystal. Its band edges are those of a dielectric-dependent hybrid, which is PBE0 with its share of exact exchange set once to the inverse of the layer's electronic permittivity in r²SCAN. r²SCAN adds the shifts from a finer k-mesh and from spin–orbit coupling. The potentials at the atoms of an r²SCAN superlattice line up the two layers, whose middles are held while the interfaces relax, and the barriers are the mean of its two interfaces'."}, "check_against_measurements": {"summary": "The barrier for holes was compared with five measured junctions (Schafranek et al., 2011; Treske et al., 2015; Baniecki et al., 2017; Kim et al., 2019; Hoffmann et al., 2026), which are too few for a verdict. Two of the five are photoemission values that their authors think 0.3 and 0.4 eV too small, and two more junctions were left out since laboratories disagree. Its mean error was 0.58 eV in a value, more than the measured values' mean size of 0.34 eV, and 0.43 eV in a change between two junctions, which beats predicting no change (0.73 eV) only through one of the five. Two barriers calculated as 1.1 eV were measured as 0.16 and 0.30 eV, and one calculated as −0.54 eV as 0.15 eV. HSE06, which hadn't been chosen beforehand, did better on the same five, with 0.37 eV in a value and 0.16 eV in a change. The barrier for electrons did worse than predicting no change, with a mean error of 1.2 eV on six junctions, whose values were derived from valence offsets and gaps, or from tunnelling fits that their authors call underestimates (Kim et al., 2017 and 2019; Cho et al., 2021). Alloys and the gaps are unchecked.", "properties": {"barrier for holes": {"bar": "missed, with too few cases, an error in a change of 0.43 eV, against a bar of 0.35 and 0.73 for predicting no change, and an error in a value of 0.58 eV, against a bar of 0.17", "least_change_taken_as_resolved": "0.75 eV"}}, "failed": {"barrier for electrons": "an error in a change of 0.83 eV, against a bar of 0.13 and 0.27 for predicting no change"}}, "warnings": "An alloy is one small ordered cell, the interfaces are undoped, and the atoms don't vibrate. Whether a layer could be grown, or would relax its strain, separate or take another structure, is untested. Each bulk layer keeps a centre of inversion, so a ferroelectric is calculated unpolarised. The superlattice's free planes can polarise. In five junctions with a titanate, barring their moves in the plane changed the r²SCAN line-up by up to 0.05 eV. Relaxed in the DFT code's r²SCAN, eleven alloys' lattice constants lay from 0.1% below to 0.8% above the interpolated ones, so an alloy's strains can be out by that much. Two B cations in equal amounts are in rock-salt order, whose gap may be far from a random alloy's. The layers share an AO plane at one interface and a BO₂ plane at the other, and the barriers are the mean of the two. Those planes leave no charge even where the cations' valences differ, so any electron gas is left out.", "definitions": "The barrier for electrons is the second layer's conduction edge less the first's, and that for holes is the first's valence edge less the second's. Of the four methods, the last is the result, and the only one that the check against measurements speaks of. The substrate only sets the lattice in the plane. Strain is positive under tension, against a lattice that in an alloy is interpolated linearly between calculated ones.", "barriers_from_the_first_layer_into_the_second_eV": {"r²SCAN": {"electrons": -1.213, "holes": 0.118}, "HSE06": {"electrons": -1.279, "holes": 0.222}, "dielectric-dependent hybrid": {"electrons": -1.195, "holes": 0.357}, "that hybrid with spin–orbit coupling": {"electrons": -0.685, "holes": 0.34}}, "calculated_alignment": "staggered (type II)", "layers": [{"material": "BiSc₀.₅Lu₀.₅O₃", "is_an_ordered_model_of_an_alloy": true, "strains_along_the_cell_vectors_in_the_plane_percent": [0.0, 0.0], "principal_strains_in_the_plane_percent": [0.0, 0.0], "strain_along_the_growth_percent": -0.29, "mean_bonds_A": {"Sc–O": 2.13, "Lu–O": 2.223}, "mean_B_O_B_angles_degrees": {"in the plane": 140.6, "across the plane": 138.9}, "electronic_permittivity_r2scan": 5.75, "share_of_exact_exchange": 0.174, "orbitals_of_the_edges_r2scan": {"valence": {"O 2p": 0.79, "Lu 4f": 0.025, "Bi 6s": 0.175, "Bi 6p": 0.008}, "conduction": {"O 2s": 0.145, "O 2p": 0.134, "Sc 4s": 0.005, "Sc 3d": 0.094, "Lu 6s": 0.016, "Lu 5d": 0.071, "Bi 6p": 0.527}}, "gap_eV": {"r²SCAN": 3.246, "HSE06": 3.888, "dielectric-dependent hybrid": 4.062, "that hybrid with spin–orbit coupling": 3.556}, "structure_before_relaxing_A": {"symbols": ["O", "O", "O", "O", "O", "O", "O", "O", "O", "O", "O", "O", "Sc", "Lu", "Lu", "Sc", "Bi", "Bi", "Bi", "Bi"], "cell": [[5.791, 0.0, 0.0], [0.0, 5.791, 0.0], [0.0, 0.0, 8.189]], "positions": [[1.302975, 1.592525, -0.204743], [4.198475, 1.302975, 0.204743], [1.592525, 4.488025, -0.204743], [4.488025, 4.198475, 0.204743], [0.289525, 0.0, 2.04725], [2.605975, 2.8955, 2.04725], [1.302975, 1.592525, 4.299243], [4.198475, 1.302975, 3.889757], [1.592525, 4.488025, 4.299243], [4.488025, 4.198475, 3.889757], [-0.289525, 0.0, 6.14175], [3.185025, 2.8955, 6.14175], [0.0, 0.0, 0.0], [2.8955, 2.8955, 0.0], [0.0, 0.0, 4.0945], [2.8955, 2.8955, 4.0945], [2.8955, 0.0, 2.04725], [0.0, 2.8955, 2.04725], [2.8955, 0.0, 6.14175], [0.0, 2.8955, 6.14175]]}, "structure_after_relaxing_A": {"symbols": ["O", "O", "O", "O", "O", "O", "O", "O", "O", "O", "O", "O", "Sc", "Lu", "Lu", "Sc", "Bi", "Bi", "Bi", "Bi"], "cell": [[5.791, 0.0, 0.0], [0.0, 5.791, 0.0], [-0.021824, 0.0, 8.165014]], "positions": [[0.975846, 1.798768, 7.6994], [4.000856, 1.061726, 0.519622], [1.768319, 4.729274, 7.645392], [4.79333, 3.992232, 0.465614], [0.730856, 0.20522, 1.995487], [2.153732, 3.10072, 2.08702], [1.094444, 1.833774, 4.602129], [3.882258, 1.096732, 3.616893], [1.886917, 4.694268, 4.548121], [4.674731, 3.957226, 3.562885], [5.03832, -0.20522, 6.169527], [3.615444, 2.69028, 6.077994], [0.0, 0.0, -0.0], [2.8955, 2.8955, 0.0], [-0.010912, 0.0, 4.082507], [2.884588, 2.8955, 4.082507], [2.936688, -0.198379, 2.063116], [-0.0521, 2.697121, 2.019391], [2.832487, 0.198379, 6.101898], [0.030276, 3.093879, 6.145624]]}}, {"material": "Sr₀.₅Pb₀.₅SnO₃", "is_an_ordered_model_of_an_alloy": true, "strains_along_the_cell_vectors_in_the_plane_percent": [0.87, 0.87], "principal_strains_in_the_plane_percent": [0.87, 0.87], "strain_along_the_growth_percent": -0.86, "mean_bonds_A": {"Sn–O": 2.07}, "mean_B_O_B_angles_degrees": {"in the plane": 160.1, "across the plane": 157.3}, "electronic_permittivity_r2scan": 4.74, "share_of_exact_exchange": 0.211, "orbitals_of_the_edges_r2scan": {"valence": {"O 2p": 0.759, "Sn 5p": 0.008, "Pb 6s": 0.225}, "conduction": {"O 2s": 0.146, "O 2p": 0.265, "Sn 5s": 0.531, "Sr 5s": 0.016, "Pb 6s": 0.039}}, "gap_eV": {"r²SCAN": 2.151, "HSE06": 2.831, "dielectric-dependent hybrid": 3.224, "that hybrid with spin–orbit coupling": 3.211}, "structure_before_relaxing_A": {"symbols": ["O", "O", "O", "O", "O", "O", "O", "O", "O", "O", "O", "O", "Sn", "Sn", "Sn", "Sn", "Sr", "Pb", "Sr", "Pb"], "cell": [[5.791, 0.0, 0.0], [0.0, 5.791, 0.0], [0.0, 0.0, 8.076867]], "positions": [[1.302975, 1.592525, -0.201922], [4.198475, 1.302975, 0.201922], [1.592525, 4.488025, -0.201922], [4.488025, 4.198475, 0.201922], [0.28955, 0.0, 2.019217], [2.60595, 2.8955, 2.019217], [1.302975, 1.592525, 4.240355], [4.198475, 1.302975, 3.836512], [1.592525, 4.488025, 4.240355], [4.488025, 4.198475, 3.836512], [-0.28955, 0.0, 6.05765], [3.18505, 2.8955, 6.05765], [0.0, 0.0, 0.0], [2.8955, 2.8955, 0.0], [0.0, 0.0, 4.038433], [2.8955, 2.8955, 4.038433], [2.8955, 0.0, 2.019217], [0.0, 2.8955, 2.019217], [2.8955, 0.0, 6.05765], [0.0, 2.8955, 6.05765]]}, "structure_after_relaxing_A": {"symbols": ["O", "O", "O", "O", "O", "O", "O", "O", "O", "O", "O", "O", "Sn", "Sn", "Sn", "Sn", "Sr", "Pb", "Sr", "Pb"], "cell": [[5.791, 0.0, 0.0], [0.0, 5.791, 0.0], [0.0, 0.0, 8.049557]], "positions": [[1.336278, 1.558588, 7.727221], [4.187933, 1.296456, 0.286199], [1.603067, 4.494544, 7.763358], [4.454722, 4.232412, 0.322336], [0.407687, 0.052119, 2.012389], [2.503467, 2.953614, 2.012389], [1.336278, 1.558588, 4.347115], [4.187933, 1.296456, 3.738579], [1.603067, 4.494544, 4.310978], [4.454722, 4.232412, 3.702442], [5.383313, -0.052119, 6.037168], [3.287533, 2.837386, 6.037168], [0.0, -0.0, 0.0], [2.8955, 2.8955, 0.0], [0.0, -0.0, 4.024779], [2.8955, 2.8955, 4.024779], [2.918546, -0.120026, 2.012389], [-0.076732, 2.813758, 2.012389], [2.872454, 0.120026, 6.037168], [0.076732, 2.977242, 6.037168]]}}], "superlattice": {"thicknesses_A": {"BiSc₀.₅Lu₀.₅O₃": 22.5, "Sr₀.₅Pb₀.₅SnO₃": 26.2}, "atoms_held": [1, 3, 6, 8, 11, 14, 17, 20, 23, 26, 29, 31, 34, 36, 39, 42, 45, 48, 51, 53, 56, 59, 63, 66, 70, 73, 76, 79, 82, 85, 89, 92, 95, 98, 102, 105, 108, 111, 115, 118], "structure_before_relaxing_A": {"symbols": ["O", "O", "O", "O", "O", "O", "O", "O", "O", "O", "O", "O", "O", "O", "O", "O", "O", "O", "O", "O", "O", "O", "O", "O", "O", "O", "O", "O", "O", "O", "O", "O", "O", "Sc", "Sc", "Sc", "Lu", "Lu", "Lu", "Lu", "Lu", "Sc", "Sc", "Sc", "Bi", "Bi", "Bi", "Bi", "Bi", "Bi", "Bi", "Bi", "Bi", "Bi", "Bi", "O", "O", "O", "O", "O", "O", "O", "O", "O", "O", "O", "O", "O", "O", "O", "O", "O", "O", "O", "O", "O", "O", "O", "O", "O", "O", "O", "O", "O", "O", "O", "O", "O", "O", "O", "O", "O", "O", "O", "Sn", "Sn", "Sn", "Sn", "Sn", "Sn", "Sn", "Sn", "Sn", "Sn", "Sn", "Sn", "Sn", "Sr", "Sr", "Sr", "Pb", "Pb", "Pb", "Sr", "Sr", "Sr", "Sr", "Pb", "Pb", "Pb"], "cell": [[5.791, 0.0, 0.0], [0.0, 5.791, 0.0], [-0.060016, 0.0, 48.614849]], "positions": [[0.937654, 1.798768, 48.149235], [0.975846, 1.798768, 7.6994], [0.954022, 1.798768, 15.864414], [3.979032, 1.061726, 8.684636], [3.957208, 1.061726, 16.84965], [1.730127, 4.729274, 48.095227], [1.768319, 4.729274, 7.645392], [1.746495, 4.729274, 15.810406], [4.771506, 3.992232, 8.630628], [4.749682, 3.992232, 16.795642], [0.730856, 0.20522, 1.995487], [0.709032, 0.20522, 10.160501], [0.687208, 0.20522, 18.325515], [2.153732, 3.10072, 2.08702], [2.131908, 3.10072, 10.252034], [2.110084, 3.10072, 18.417048], [1.094444, 1.833774, 4.602129], [1.07262, 1.833774, 12.767143], [1.050796, 1.833774, 20.932157], [3.882258, 1.096732, 3.616893], [3.860434, 1.096732, 11.781907], [3.83861, 1.096732, 19.946921], [1.886917, 4.694268, 4.548121], [1.865093, 4.694268, 12.713135], [1.843269, 4.694268, 20.878149], [4.674731, 3.957226, 3.562885], [4.652907, 3.957226, 11.727899], [4.631083, 3.957226, 19.892913], [5.03832, 5.58578, 6.169527], [5.016496, 5.58578, 14.334541], [3.615444, 2.69028, 6.077994], [3.59362, 2.69028, 14.243008], [3.571796, 2.69028, 22.408022], [0.0, 0.0, -0.0], [5.769176, 0.0, 8.165014], [5.747352, 0.0, 16.330028], [2.873676, 2.8955, 8.165014], [2.851852, 2.8955, 16.330028], [5.780088, 0.0, 4.082507], [5.758264, 0.0, 12.247521], [5.73644, 0.0, 20.412535], [2.884588, 2.8955, 4.082507], [2.862764, 2.8955, 12.247521], [2.84094, 2.8955, 20.412535], [2.936688, 5.592621, 2.063116], [2.914864, 5.592621, 10.22813], [2.89304, 5.592621, 18.393144], [5.7389, 2.697121, 2.019391], [5.717076, 2.697121, 10.184405], [5.695252, 2.697121, 18.349419], [2.832487, 0.198379, 6.101898], [2.810663, 0.198379, 14.266912], [0.030276, 3.093879, 6.145624], [0.008452, 3.093879, 14.310638], [-0.013372, 3.093879, 22.475652], [1.276262, 1.558588, 24.143842], [1.276262, 1.558588, 32.193399], [1.276262, 1.558588, 40.242956], [4.127917, 1.296456, 24.752377], [4.127917, 1.296456, 32.801934], [4.127917, 1.296456, 40.851491], [4.187933, 1.296456, 0.286199], [1.543051, 4.494544, 24.179979], [1.543051, 4.494544, 32.229536], [1.543051, 4.494544, 40.279093], [4.394706, 4.232412, 24.788514], [4.394706, 4.232412, 32.838071], [4.394706, 4.232412, 40.887628], [4.454722, 4.232412, 0.322336], [0.347671, 0.052119, 26.478567], [0.347671, 0.052119, 34.528124], [0.347671, 0.052119, 42.577681], [2.443451, 2.953614, 26.478567], [2.443451, 2.953614, 34.528124], [2.443451, 2.953614, 42.577681], [1.276262, 1.558588, 28.813293], [1.276262, 1.558588, 36.86285], [1.276262, 1.558588, 44.912407], [4.127917, 1.296456, 28.204757], [4.127917, 1.296456, 36.254314], [4.127917, 1.296456, 44.303871], [1.543051, 4.494544, 28.777156], [1.543051, 4.494544, 36.826713], [1.543051, 4.494544, 44.87627], [4.394706, 4.232412, 28.16862], [4.394706, 4.232412, 36.218177], [4.394706, 4.232412, 44.267734], [5.323297, 5.738881, 22.453789], [5.323297, 5.738881, 30.503346], [5.323297, 5.738881, 38.552903], [5.323297, 5.738881, 46.60246], [3.227517, 2.837386, 30.503346], [3.227517, 2.837386, 38.552903], [3.227517, 2.837386, 46.60246], [5.730984, 0.0, 24.466178], [5.730984, 0.0, 32.515735], [5.730984, 0.0, 40.565292], [2.835484, 2.8955, 24.466178], [2.835484, 2.8955, 32.515735], [2.835484, 2.8955, 40.565292], [2.8955, 2.8955, -0.0], [5.730984, 0.0, 28.490957], [5.730984, 0.0, 36.540514], [5.730984, 0.0, 44.590071], [2.835484, 2.8955, 28.490957], [2.835484, 2.8955, 36.540514], [2.835484, 2.8955, 44.590071], [2.85853, 5.670974, 26.478567], [2.85853, 5.670974, 34.528124], [2.85853, 5.670974, 42.577681], [5.654252, 2.813758, 26.478567], [5.654252, 2.813758, 34.528124], [5.654252, 2.813758, 42.577681], [2.812438, 0.120026, 22.453789], [2.812438, 0.120026, 30.503346], [2.812438, 0.120026, 38.552903], [2.812438, 0.120026, 46.60246], [0.016716, 2.977242, 30.503346], [0.016716, 2.977242, 38.552903], [0.016716, 2.977242, 46.60246]]}, "structure_after_relaxing_A": {"symbols": ["O", "O", "O", "O", "O", "O", "O", "O", "O", "O", "O", "O", "O", "O", "O", "O", "O", "O", "O", "O", "O", "O", "O", "O", "O", "O", "O", "O", "O", "O", "O", "O", "O", "Sc", "Sc", "Sc", "Lu", "Lu", "Lu", "Lu", "Lu", "Sc", "Sc", "Sc", "Bi", "Bi", "Bi", "Bi", "Bi", "Bi", "Bi", "Bi", "Bi", "Bi", "Bi", "O", "O", "O", "O", "O", "O", "O", "O", "O", "O", "O", "O", "O", "O", "O", "O", "O", "O", "O", "O", "O", "O", "O", "O", "O", "O", "O", "O", "O", "O", "O", "O", "O", "O", "O", "O", "O", "O", "O", "Sn", "Sn", "Sn", "Sn", "Sn", "Sn", "Sn", "Sn", "Sn", "Sn", "Sn", "Sn", "Sn", "Sr", "Sr", "Sr", "Pb", "Pb", "Pb", "Sr", "Sr", "Sr", "Sr", "Pb", "Pb", "Pb"], "cell": [[5.791, 0.0, 0.0], [0.0, 5.791, 0.0], [-0.060016, 0.0, 48.614849]], "positions": [[1.123822, 1.74552, 48.358851], [0.975846, 1.798768, 7.6994], [0.951096, 1.798886, 15.861448], [3.979032, 1.061726, 8.684636], [3.932769, 1.05104, 16.844869], [1.745752, 4.660507, 48.399149], [1.768319, 4.729274, 7.645392], [1.741587, 4.73185, 15.811716], [4.771506, 3.992232, 8.630628], [4.746864, 3.997535, 16.826515], [0.662828, 0.22697, 2.024447], [0.709032, 0.20522, 10.160501], [0.683298, 0.210714, 18.315682], [2.238969, 3.084974, 2.057243], [2.131908, 3.10072, 10.252034], [2.107273, 3.097326, 18.406307], [1.106996, 1.832977, 4.57442], [1.07262, 1.833774, 12.767143], [1.068706, 1.764346, 20.877966], [3.948945, 1.133411, 3.556309], [3.860434, 1.096732, 11.781907], [3.760498, 1.03183, 19.999344], [1.914941, 4.698579, 4.516105], [1.865093, 4.694268, 12.713135], [1.538159, 4.45461, 20.960027], [4.702844, 3.930603, 3.581145], [4.652907, 3.957226, 11.727899], [4.604341, 3.909173, 19.990646], [5.028363, 5.583227, 6.176387], [5.016496, 5.58578, 14.334541], [3.623057, 2.680356, 6.077229], [3.59362, 2.69028, 14.243008], [3.339886, 2.767598, 22.469762], [0.070755, -0.043795, -0.007374], [5.769176, 0.0, 8.165014], [5.744942, 0.002765, 16.329045], [2.873676, 2.8955, 8.165014], [2.85266, 2.901083, 16.332997], [5.765583, -0.015962, 4.091022], [5.758264, 0.0, 12.247521], [5.702666, 0.019445, 20.404459], [2.925327, 2.889133, 4.075382], [2.862764, 2.8955, 12.247521], [2.805978, 2.870694, 20.448754], [2.884017, 5.601383, 1.987502], [2.914864, 5.592621, 10.22813], [2.882617, 5.606224, 18.365859], [5.709301, 2.648438, 1.99803], [5.717076, 2.697121, 10.184405], [5.716453, 2.716748, 18.397759], [2.824171, 0.189219, 6.098468], [2.810663, 0.198379, 14.266912], [0.036866, 3.080139, 6.122533], [0.008452, 3.093879, 14.310638], [0.156212, 3.213125, 22.347047], [1.218669, 1.597932, 24.070525], [1.276262, 1.558588, 32.193399], [1.277223, 1.562044, 40.251359], [4.078619, 1.267821, 24.828613], [4.127917, 1.296456, 32.801934], [4.13915, 1.312712, 40.858638], [4.017192, 1.219487, 0.464799], [1.47781, 4.433704, 24.079271], [1.543051, 4.494544, 32.229536], [1.542958, 4.501126, 40.284113], [4.372404, 4.236423, 24.875232], [4.394706, 4.232412, 32.838071], [4.38797, 4.246336, 40.890036], [4.587965, 4.057487, 0.469905], [0.37213, -0.013346, 26.468446], [0.347671, 0.052119, 34.528124], [0.341896, 0.09462, 42.587884], [2.418194, 2.970498, 26.469179], [2.443451, 2.953614, 34.528124], [2.444487, 2.956391, 42.582135], [1.288727, 1.541348, 28.816087], [1.276262, 1.558588, 36.86285], [1.284505, 1.575159, 44.909229], [4.125113, 1.286363, 28.21697], [4.127917, 1.296456, 36.254314], [4.145679, 1.335429, 44.302077], [1.538263, 4.484008, 28.783201], [1.543051, 4.494544, 36.826713], [1.575198, 4.529579, 44.872121], [4.397213, 4.228189, 28.17791], [4.394706, 4.232412, 36.218177], [4.379068, 4.259629, 44.286896], [5.222967, 5.586861, 22.514843], [5.326204, 5.722758, 30.503244], [5.323297, 5.738881, 38.552903], [5.356315, 5.884774, 46.610553], [3.227548, 2.841744, 30.501677], [3.227517, 2.837386, 38.552903], [3.229206, 2.787817, 46.644178], [5.683969, 0.032307, 24.476186], [5.730984, 0.0, 32.515735], [5.730917, -0.001275, 40.568255], [2.865823, 2.888308, 24.451305], [2.835484, 2.8955, 32.515735], [2.835615, 2.903712, 40.56947], [2.849298, 2.912639, 0.048107], [5.735074, 0.006281, 28.489075], [5.730984, 0.0, 36.540514], [5.733467, -0.011554, 44.604804], [2.832573, 2.886257, 28.485523], [2.835484, 2.8955, 36.540514], [2.837121, 2.91849, 44.599574], [2.861285, 5.653638, 26.527761], [2.85853, 5.670974, 34.528124], [2.858712, 5.685123, 42.584246], [5.655325, 2.881476, 26.471582], [5.654252, 2.813758, 34.528124], [5.652163, 2.774549, 42.576546], [2.772528, 0.196364, 22.469427], [2.81482, 0.11673, 30.507284], [2.812438, 0.120026, 38.552903], [2.836999, 0.158811, 46.573459], [0.014392, 2.991408, 30.500329], [0.016716, 2.977242, 38.552903], [-0.020441, 2.832891, 46.57532]]}}, "run_times": ["r²SCAN relaxation of a strained layer in the DFT code, 4 runs (20 atoms): 65 to 268 s each on 16 vCPUs (Intel Xeon).", "r²SCAN bands and permittivity of a strained layer in the DFT code, 2 runs (20 atoms): 177 to 178 s each on 16 vCPUs (Intel Xeon).", "r²SCAN, HSE06, dielectric-dependent hybrid and spin–orbit levels of a strained layer in the DFT code, 2 runs (20 atoms): 345 to 504 s each on 16 vCPUs (Intel Xeon).", "r²SCAN relaxation of the superlattice (120 atoms): 475 s on 16 vCPUs (Intel Xeon)."]}